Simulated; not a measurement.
{"formula": "CaRuZn", "space_group": "Imma", "property": "Bader charges", "method": {"name": "r²SCAN, with Bader's analysis of the density", "program": "our DFT code", "known_error": "In our tests on over 100 crystals, our DFT code's and VASP's mean charges of an element differed by 0.01 e in the median, and by about 0.3 e at most, in perchlorates, where our DFT code's match a calculation with all the electrons."}, "notes": ["A Bader charge is not an oxidation state: in a salt it's usually smaller, and in an alloy it also counts how the atoms share the space.", "Our own script averages the atoms' charges, and gives any maximum of the density on a bond between two like atoms of a non-metal or metalloid to those atoms.", "Electrons between the atoms, as in an electride, count as an atom's unless the density has a maximum there."], "structure": {"cell": {"a": 5.154, "b": 5.453, "c": 7.675}, "sites": [["Ca", "4e", 0, 0.25, 0.617], ["Ru", "4c", 0.25, 0.25, 0.25], ["Zn", "4a", 0, 0, 0]], "relaxed_in": "r²SCAN", "starting_structure": "a calculated one from the Alexandria database"}, "values": {"mean_charges_e": {"Ca": 1.29, "Ru": -0.97, "Zn": -0.32}, "mean_basin_volumes_Å3": {"Ca": 13.2, "Ru": 23.1, "Zn": 17.6}}, "ground_state": {"method": "r²SCAN", "program": "our DFT code", "energy_above_hull_meV_per_atom": 0, "magnetic_order": "none"}, "run_times": {"this_property": ["Our DFT code, r²SCAN single point with Bader charges (6 atoms, 10×10×10 k-mesh): 23 s on 4 vCPUs (AMD EPYC)."]}}